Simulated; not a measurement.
{"formula": "Pd4CuIn", "space_group": "C2/m", "property": "Bader charges", "method": {"name": "r²SCAN, with Bader's analysis of the density", "program": "our DFT code", "known_error": "In our tests on over 100 crystals, our DFT code's and VASP's mean charges of an element differed by 0.01 e in the median, and by about 0.3 e at most, in perchlorates, where our DFT code's match a calculation with all the electrons."}, "notes": ["A Bader charge is not an oxidation state: in a salt it's usually smaller, and in an alloy it also counts how the atoms share the space.", "Our own script averages the atoms' charges, and gives any maximum of the density on a bond between two like atoms of a non-metal or metalloid to those atoms.", "Electrons between the atoms, as in an electride, count as an atom's unless the density has a maximum there."], "structure": {"cell": {"a": 4.743, "b": 8.481, "c": 4.72, "beta": 106.67}, "sites": [["Pd", "4g", 0, 0.3339, 0], ["Pd", "4h", 0, 0.162, 0.5], ["Cu", "2a", 0, 0, 0], ["In", "2d", 0, 0.5, 0.5]], "relaxed_in": "r²SCAN", "starting_structure": "a calculated one from the Alexandria database"}, "values": {"mean_charges_e": {"Pd": -0.26, "Cu": 0.22, "In": 0.81}, "mean_basin_volumes_Å3": {"Pd": 16.1, "Cu": 12.0, "In": 14.3}}, "ground_state": {"method": "r²SCAN", "program": "our DFT code", "energy_above_hull_meV_per_atom": 57, "magnetic_order": "none"}, "run_times": {"this_property": ["Our DFT code, r²SCAN single point with Bader charges (6 atoms, 972 k-points): 50 s on 4 vCPUs (Intel Xeon)."]}}